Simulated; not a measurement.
{"formula": "Li2In2SiSe6", "space_group": "Cc", "property": "the gap's shift by zero-point motion and by warming, and its slope", "method": {"name": "the gap with temperature, starting from the crystal as relaxed in r²SCAN+rVV10", "program": "VASP 6.6.1; our DFT code; the learned potential PET-OMAD", "settings": {"functional": "r2SCAN"}, "run_in": "r²SCAN", "in_general": "Second-order perturbation theory (Allen, Heine and Cardona, non-adiabatic) shifts the ground state's band edges by PBEsol's or r²SCAN's harmonic phonons, corrected for long polar waves. Thermal expansion comes from a learned potential, which relaxes the crystal itself, and its effect from the ground state's method. Anharmonicity, spin–orbit coupling and excitons are omitted. PBE's zero-point shifts mostly lie within 25% of measured ones (Miglio and others, 2020), and slopes are usually too gentle. A run that names no functional takes r²SCAN where the tool allows that for the crystal, and otherwise PBEsol. In our tests on 15 crystals, r²SCAN's zero-point shifts were 40% over measured ones at the median. PBEsol's shifts are ABINIT's or Quantum ESPRESSO 7.5's, with our own pseudopotentials. r²SCAN's are VASP's, from displaced supercells. Our scripts join the sums and work out α, the expansion, supercells' force constants and, outside ABINIT, the longest waves."}, "structure": {"cell": {"a": 12.67, "b": 7.368, "c": 12.614, "beta": 109.92}, "sites": [["Li", "4a", 0, 0.1016, 0], ["Li", "4a", 0.2102, 0.3007, 0.6654], ["In", "4a", 0.0222, 0.4035, 0.3127], ["In", "4a", 0.3441, 0.0674, 0.0095], ["Si", "4a", 0.2749, 0.2328, 0.2516], ["Se", "4a", 0.0178, 0.2544, 0.4978], ["Se", "4a", 0.1979, 0.2638, 0.0627], ["Se", "4a", 0.2044, 0.0191, 0.8029], ["Se", "4a", 0.2305, 0.4795, 0.335], ["Se", "4a", 0.3959, 0.2364, 0.6222], ["Se", "4a", 0.4635, 0.2485, 0.3021]], "relaxed_in": "r²SCAN+rVV10", "starting_structure": "a measured one from the Crystallography Open Database"}, "values": {"zero-point_shift_of_the_gap_with_r²SCAN's_phonons_in_meV": null, "shift_of_the_gap_at_300_K_from_the_static_crystal's_with_r²SCAN's_phonons_in_meV": null, "change_of_the_gap_with_temperature_near_300_K_with_r²SCAN's_phonons_in_meV/K": null, "change_of_the_gap_with_temperature_near_300_K_at_a_fixed_lattice_with_r²SCAN's_phonons_in_meV/K": -0.697, "zero-point_shift_of_the_gap_at_a_fixed_lattice_with_r²SCAN's_phonons_in_meV": -123, "shift_of_the_gap_at_300_K_at_a_fixed_lattice_with_r²SCAN's_phonons_in_meV": -277, "band_gap_at_300_K_with_r²SCAN's_phonons_in_eV": null, "Fröhlich_coupling_α_of_the_more_strongly_coupled_carrier_with_r²SCAN's_phonons": 1.7}, "notes_on_the_results": {"notes": ["The gap with temperature, by the non-adiabatic theory of Allen, Heine and Cardona in VASP, with r²SCAN's electrons and harmonic phonons in the ground state's own cell. Between the ground state's band edges this calculation has a gap of 1.98 eV.", "At a fixed lattice, zero-point motion moves the valence edge (at Γ) by +72 meV and the conduction edge (at Γ) by −52, and so the gap by −123. At 300 K these are +158, −119 and −277 meV.", "For comparison, the long-range field of polar phonons alone would bind a hole by 47 meV (α = 1.7, with ⟨√m⟩² = 1 electron masses), and an electron by 27 meV (α = 1, with ⟨√m⟩² = 0.34 electron masses). That is Fröhlich's αħω, with ε∞ = 5.7, ε₀ = 9.6 and a mean polar phonon of 27 meV. The Born charges and ε∞ are by perturbation theory in our DFT code, with r²SCAN.", "The phonons' mean energy is 22 meV. The atoms' root mean square displacements along one axis at 0 and 300 K are, in pm: Li 10.4 and 18.2; Si 4.8 and 10.1; Se 4.8 and 12.5; In 4.3 and 12.4.", "The thermal expansion is left out, since in the learned potential PET-OMAD, which relaxes the structure in place of DFT, some modes change so steeply with strain that the approximation fails by 300 K, as it does near a soft mode or in a very anharmonic crystal. Taken at face value it gives a mean linear coefficient of 0.7 × 10⁻⁶/K.", "Without the expansion there are no totals. At a fixed lattice, the gap changes by −0.697 meV/K near 300 K.", "The phonons were calculated in one supercell, of 88 atoms and with one wave vector for its electrons, and interpolated to a mesh of 10×10×6, with a correction for longer polar waves. Halving that mesh moves the shifts at 0 and 300 K by 25 and 8 meV, and the slope by 0.08 meV/K. The sum's broadening, of 20 meV, makes the polar phonons' part of the slope a tenth or two too steep. The interpolation has the atoms' dipoles but not their quadrupoles, which overstates the piezoelectric coupling to sound, and can steepen the gap's fall by a few hundredths of a meV/K. Li moves so far that anharmonicity, which is left out, probably matters at 300 K."]}, "run_times": {"this_calculation": ["Our DFT code, r²SCAN single point (22 atoms, 30 k-points): 28 s on 4 vCPUs (AMD EPYC).", "Our DFT code, r²SCAN DFPT permittivity and Born charges with their ground state (22 atoms, 30 k-points, 30-point k-mesh for the density and further k-points of its own for the field's response): 79 s on 16 vCPUs (AMD EPYC).", "The learned potential PET-OMAD, relaxation, and quasi-harmonic phonons in supercells (22-atom unit cell): 2.7 min on 16 vCPUs (AMD EPYC)."]}}